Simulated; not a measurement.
{"formula": "Cs2NaCoH6", "space_group": "P-3m1", "property": "spin–orbit splittings at the band edges", "method": {"name": "r²SCAN with spin–orbit coupling", "program": "dft", "known_error": "In our tests on 11 semiconductors with no atom heavier than tellurium, r²SCAN's split-off energies were typically 5% under the measured ones (in Carrier and Wei, arXiv:cond-mat/0403409), while its gaps are usually too narrow, and its spin splittings have had only one test against measurement (Sakano et al., arXiv:1205.3005)."}, "notes": ["The bands, and so the gap, were made self-consistent with spin–orbit coupling, with no atom moved.", "The crystal has an inversion, which with time reversal keeps every level twofold, so no band's spins are split.", "The remaining notes are on the crystal's structure and ground state.", "The gap in r²SCAN is typically 20 to 30% too narrow, by our tests."], "values": {"r²SCAN_gap_without_the_coupling_eV": 2.36, "r²SCAN_gap_with_the_coupling_eV": 2.31, "valence_top_at": "A", "conduction_bottom_at": "M", "valence_spin_splitting_meV": 0, "valence_spin_splitting_coefficient_α_eV_Å": 0, "conduction_spin_splitting_meV": 0, "conduction_spin_splitting_coefficient_α_eV_Å": 0}, "structure": {"cell": {"a": 6.202, "c": 5.398}, "sites": [["Cs", "2d", "1/3", "2/3", 0.2899], ["Na", "1a", 0, 0, 0], ["Co", "1b", 0, 0, 0.5], ["H", "6i", 0.121, 0.879, 0.6622]], "relaxed_in": "r²SCAN", "starting_structure": "a calculated one from the Alexandria database"}, "ground_state": {"method": "r²SCAN", "program": "dft", "energy_above_hull_meV_per_atom": 0, "magnetic_order": "none"}, "notes_on_the_results": {"notes": ["Without the coupling, the valence edge at Γ has three levels within 147 meV. With it, the second pair of levels there lies 70 meV lower than the first, and the third 197 meV lower. The closest fit to one threefold level has a split-off energy of 90 meV, with the reverse of the coupling's sign in p orbitals. That doesn't count as a value, since unrelated levels can fit an energy so far under their spread by chance.", "Without the coupling, the conduction edge isn't a threefold level that lies clear of the other bands, so it gets no split-off energy."]}, "run_times": {"this_property": ["r²SCAN+SOC single point with band energies (10 atoms, 80 k-points, with a search for the band edges over many further k-points): 8 s on 16 vCPUs (AMD EPYC)."]}}